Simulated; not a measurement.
{"formula": "Rb3Ce2PuSe6", "space_group": "C2/m", "property": "electric field gradients and quadrupole couplings", "method": {"name": "r²SCAN+rVV10", "program": "dft", "known_error": "In our tests on 74 crystals, none a known magnet or with a U, 83 quadrupole couplings lay typically 10% from the measured ones, but small ones can be far off, and in four salts with nearly degenerate d orbitals Fe's Mössbauer splittings were mostly 1.6 to 3 times too large."}, "notes": ["The gradients are for atoms at rest. Vzz is the tensor's principal value of largest size. A coupling is the size of eQVzz/h, for the isotope's tabulated quadrupole moment Q (Stone, IAEA, INDC(NDS)-0833, 2021). A site's number counts its element's sites in the structure's order.", "Spin–orbit coupling is left out, which can move the gradients at and beside Ce and Pu. In our tests it moved some heavy elements' by next to nothing, and Bi's in Bi₂Se₃ by over half.", "The gradients are those of the magnetic state, whose order, uneven filling of the orbitals or slight distortion can give a site a gradient or an asymmetry that the structure's symmetry forbids. Where it makes a site's atoms differ, the largest is given. An NQR line leaves out the hyperfine field of that order, which would split it.", "The remaining notes are on the crystal's structure and ground state.", "r²SCAN leaves the 4f electron of trivalent Ce at the Fermi level, which can make an insulator a metal. A partly filled 4f shell has several states in r²SCAN, and a calculation can end in one that is up to 0.1 eV per atom above the lowest.", "A partly filled 5f shell has several states in r²SCAN, and a calculation can end in one that is up to 0.1 eV per atom above the lowest, with another gap and another ranking of the magnetic orders.", "r²SCAN puts the filled 5f levels of plutonium too high and the empty ones too low, so the real gap may be much wider than r²SCAN's.", "r²SCAN+rVV10 can choose the wrong magnetic order, or give one to a crystal that really has none."], "caution": "The crystal's structure or ground state is in some doubt; see the notes after the results.", "structure": {"cell": {"a": 7.583, "b": 13.083, "c": 8.261, "beta": 107.78}, "sites": [["Rb", "2a", 0, 0, 0], ["Rb", "4g", 0, 0.3323, 0], ["Ce", "4h", 0, 0.1664, 0.5], ["Pu", "2d", 0, 0.5, 0.5], ["Se", "4i", 0.2378, 0, 0.7023], ["Se", "8j", 0.2321, 0.3356, 0.7015]], "relaxed_in": "r²SCAN+rVV10", "starting_structure": "a calculated one from the Alexandria database"}, "values": {"sites": {"Rb1": {"Vzz_1e21_V_per_m2": -4.29, "asymmetry": 0.02, "Vzz_axis": "at 45° to its shortest bond (to Se)", "isotope": "87Rb", "quadrupole_coupling_size_MHz": 13.8, "highest_NQR_line_MHz": 6.93}, "Rb2": {"Vzz_1e21_V_per_m2": -4.27, "asymmetry": 0.03, "Vzz_axis": "at 46° to its shortest bond (to Se)", "isotope": "87Rb", "quadrupole_coupling_size_MHz": 13.8, "highest_NQR_line_MHz": 6.89}, "Ce": {"Vzz_1e21_V_per_m2": null}, "Pu": {"Vzz_1e21_V_per_m2": null}, "Se1": {"Vzz_1e21_V_per_m2": 1.67, "asymmetry": 0.42}, "Se2": {"Vzz_1e21_V_per_m2": 1.19, "asymmetry": 0.52}}}, "ground_state": {"method": "r²SCAN+rVV10", "program": "dft", "energy_above_hull_meV_per_atom": 0, "magnetic_order": "ferromagnetic", "kind_of_order_is_decided_in_this_method": false}, "notes_on_the_results": {"notes": ["In 10²¹ V/m², Vzz comes out as +3.77 (asymmetry 0.03) at Ce and +10.9 (asymmetry 0.13) at Pu. That isn't given as a value, since the f shell may be partly filled, and this calculation can't be relied on for which of its orbitals are filled.", "The remaining notes are on the crystal's structure and ground state.", "The ground state's moments on plutonium are the spins alone, without the orbital moments that spin–orbit coupling brings. The real moments on plutonium, and their order, may be quite different, or they may vanish.", "The magnetic order is undecided, since the lowest states are too close to rank with confidence."]}, "run_times": {"this_property": ["r²SCAN+rVV10 single point with electric field gradients (12 atoms, 100 k-points, spin-polarised): 3.1 min on 16 vCPUs (AMD EPYC)."]}}